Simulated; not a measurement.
{"material": "amorphous SiO₂/largely crystalline HfO₂ with an oxide layer of Ga, at 10.9×10¹⁴ cations/cm²", "family": "thinner and thicker dipole layers between amorphous silica and largely crystalline hafnia", "design": {"dopant": "Ga", "codopant": null, "share": 50, "cations": 12}, "added_cations_1e14_per_cm2": {"Ga": 10.88}, "method": "Learned potentials made this structure. NEP89 quenched the two films, and PET-MAD relaxed them, and then, with every mass set to 25 u, melted the middle of the stack at 5000 K, held it at 3200 K for 4.5 ps, cooled it to 1400 K in 9 ps and then to 100 K, and relaxed it. r²SCAN at 500 eV (PAW, Γ point, dipole correction) then relaxed it for up to 12 steps, towards 0.12 eV/Å. Atoms tagged 0 stayed where the potentials put them, and those tagged 2 moved as one body. The undoped stacks' and crystalline oxides' values were calculated beforehand in the DFT code, with the same PAW files. A threshold shift is the vacuum step of a blank, which is the same stack with a layer of HfO₂, less this stack's. The blank's layer has as many cations as this one. What HSE06 adds to the blank is taken from a blank with eight. No cell was tested for whether bonds still join the silica to the hafnia.", "check_against_measurements": "At this dose the method failed its check. With La, Al and Y, mean shifts from the blank were 0.37 V off, where predicting no shift gives 0.29, though the three came out in the measured order. From the stack with no layer, which wasn't the check's zero, they were 0.20 V off. The measured values were interpolated or scaled from other doses, and the other elements and quantities are unchecked at this one. No measured shift was compared for Ga.", "limits": "There is no silicon channel, gate metal or fixed charge, and the layer was put at the interface by hand. The potentials have no explicit long-range electrostatics. PET-MAD's energies favour large dipoles more than r²SCAN's do, so it probably exaggerates differences between layers. The slab's free faces can set its gap. The melt's height is fixed by an assumed volume for each oxide, which the added thickness mostly repeats.", "note": "This is one small glass. Its step scatters from glass to glass by 0.6 to 1.2 V, depending on the layer, so only the mean of many is a prediction. A state's shares are as the DFT code divides it among the atoms, and another division would give other shares.", "zero_of_the_shifts": "The blank only adds HfO₂ to HfO₂, which should shift nothing, yet its vacuum step lies 0.41 ± 0.05 V from that of the stack with no layer, for an unknown cause. So the zero of these shifts is unsure by about that much, and those from the blank were mostly more negative than the measured ones.", "threshold_shift_of_all_cells_V": {"mean": 0.132, "standard_error": 0.076, "cells": 128, "mean_from_the_stack_with_no_layer": 0.542}, "r2SCAN": {"vacuum_step_hafnia_less_silica_eV": -1.84, "slab_gap_eV": 3.684, "highest_filled_state_shares": {"Si": 0.02, "O": 0.96, "Hf": 0.0, "Ga": 0.02}, "lowest_empty_state_shares": {"Si": 0.02, "O": 0.55, "Hf": 0.08, "Ga": 0.35}, "threshold_shift_V": 0.086, "largest_force_left_eV_per_angstrom": 0.271, "dopants": {"Ga": {"effective_coordination_number": 4.08, "oxygen_bond_angstrom": 1.874, "share_of_its_oxygens_on_Si": 0.34, "share_of_its_oxygens_on_Hf": 0.38}}, "Si_O_Si_bridges": 43, "oxygens_on_one_Si": 10, "O_O_bonds": 0}, "structure_from_the_learned_potentials": {"cell_angstrom": [10.5, 10.5, 30.0], "elements": "Si O O O O O O O O O Si O Si O O Si Si Si O O O O Si O O O O O Si O O Si O O O Si Si O O O O O O O O Si O Si O O Si Si Si O Si Si Si Si O O Si O O Si O O O Si O O Si O O O Hf Hf Hf O O Hf Hf O O O O Hf O O O Hf O O Hf O O O Hf O O Hf Hf Hf O Hf O O O O Hf O Hf O O O Hf Hf O O O O Hf O Hf O Hf O O O O Hf O O O O O O O Hf O O O O Hf Hf Ga O O O Ga O O O O Ga O Ga O O Ga O O Ga Ga O O Ga O Ga Ga Ga O O O Ga", "tags": "101111111000101100001001001001001111110001001000101111111000110011000111211211111111222211121212121221211221222221112122212122121222112111211222111111111111111111111111111111", "positions_angstrom": [[6.628, 4.247, 11.675], [1.604, 3.578, 8.785], [9.132, 1.563, 9.716], [10.044, 3.69, 10.657], [7.594, 5.461, 12.161], [8.132, 9.728, 10.05], [7.075, 0.13, 12.471], [5.6, 4.779, 10.568], [5.622, 9.467, 10.703], [5.848, 6.997, 9.147], [1.526, 3.075, 7.251], [8.261, 9.441, 5.52], [9.022, 2.486, 11.033], [1.726, 1.472, 7.186], [9.761, 7.001, 12.186], [0.442, 7.09, 13.31], [8.939, 3.014, 6.166], [4.393, 4.19, 7.193], [9.164, 0.213, 7.643], [5.529, 4.785, 6.135], [3.723, 0.84, 10.58], [5.599, 0.946, 6.349], [9.341, 0.075, 6.026], [1.844, 7.101, 12.489], [7.541, 5.536, 7.705], [2.897, 3.779, 6.588], [4.336, 2.059, 14.644], [0.413, 10.182, 5.764], [8.28, 0.438, 8.964], [0.297, 5.793, 14.263], [4.138, 5.215, 8.426], [7.196, 8.347, 6.152], [1.63, 5.068, 10.881], [7.43, 8.09, 11.987], [1.218, 10.355, 10.503], [2.246, 0.884, 11.298], [1.674, 9.07, 9.588], [5.663, 4.101, 15.458], [1.435, 9.415, 8.004], [3.192, 10.084, 6.116], [8.231, 4.339, 5.463], [9.362, 1.754, 12.409], [5.116, 2.912, 7.889], [6.744, 0.899, 8.679], [8.36, 6.715, 9.926], [7.1, 5.345, 6.145], [7.702, 2.66, 7.19], [7.386, 6.855, 8.648], [6.004, 6.996, 14.212], [7.171, 6.848, 5.465], [1.126, 3.658, 10.342], [4.799, 5.892, 9.726], [3.341, 2.554, 15.953], [7.516, 3.087, 11.031], [4.352, 9.997, 9.929], [8.308, 6.789, 11.554], [7.104, 9.538, 11.31], [1.708, 10.411, 6.747], [7.702, 8.119, 7.682], [9.097, 1.572, 5.375], [5.793, 2.922, 14.359], [2.571, 3.93, 15.788], [4.488, 10.1, 8.345], [6.295, 1.896, 7.487], [1.176, 7.562, 9.969], [0.052, 9.759, 16.897], [5.653, 8.899, 6.17], [4.717, 10.113, 6.736], [10.487, 3.394, 6.677], [1.75, 2.408, 11.164], [2.087, 6.596, 10.967], [3.214, 8.879, 10.024], [4.743, 5.977, 24.625], [1.089, 7.745, 19.042], [5.094, 6.06, 19.215], [6.182, 9.48, 23.098], [10.478, 2.33, 19.234], [3.768, 6.136, 20.709], [9.027, 6.02, 20.775], [7.873, 0.742, 20.501], [2.473, 7.769, 20.522], [6.04, 4.246, 19.084], [6.488, 2.411, 20.86], [8.977, 2.635, 20.558], [2.301, 5.979, 24.574], [0.931, 2.48, 23.093], [9.994, 9.479, 24.625], [5.067, 0.73, 22.807], [1.208, 6.033, 20.921], [5.352, 2.202, 18.861], [6.503, 9.462, 21.028], [10.316, 7.73, 22.81], [5.21, 9.469, 19.455], [5.068, 7.728, 22.812], [3.972, 9.46, 15.265], [10.317, 4.23, 22.809], [10.437, 9.509, 19.15], [2.301, 2.48, 24.566], [6.468, 7.74, 19.1], [8.848, 4.228, 24.202], [6.185, 2.479, 23.103], [7.684, 4.26, 20.486], [9.994, 5.979, 24.625], [7.911, 7.706, 20.59], [3.745, 9.376, 20.822], [5.067, 4.228, 22.811], [2.343, 0.727, 22.611], [9.234, 0.669, 19.001], [0.932, 5.98, 23.099], [2.301, 9.483, 24.572], [3.595, 4.227, 24.199], [7.552, 2.482, 24.581], [7.595, 4.225, 22.618], [3.336, 5.086, 18.53], [2.51, 4.298, 20.413], [10.39, 6.01, 19.19], [7.595, 0.735, 22.618], [1.302, 2.418, 20.944], [7.594, 7.729, 22.617], [4.742, 9.478, 24.622], [3.595, 0.728, 24.197], [6.392, 5.993, 17.171], [6.182, 5.978, 23.101], [6.431, 5.98, 20.926], [3.596, 7.728, 24.2], [7.552, 9.483, 24.572], [6.528, 0.496, 19.002], [2.345, 4.231, 22.613], [1.211, 9.524, 20.899], [8.846, 7.729, 24.201], [9.996, 2.478, 24.622], [10.316, 0.729, 22.807], [1.27, 0.701, 18.965], [4.048, 0.53, 18.978], [4.743, 2.477, 24.625], [3.741, 2.684, 20.204], [10.281, 2.43, 17.218], [2.648, 0.776, 20.462], [7.552, 5.98, 24.574], [9.013, 7.742, 18.665], [0.879, 4.199, 19.198], [2.344, 7.729, 22.616], [0.932, 9.479, 23.097], [8.848, 0.729, 24.201], [8.323, 0.852, 13.617], [8.664, 4.784, 18.689], [9.549, 1.253, 15.09], [5.769, 3.596, 12.9], [4.266, 8.286, 16.579], [4.023, 7.992, 18.477], [3.761, 6.536, 16.111], [8.2, 9.611, 14.662], [0.639, 5.843, 17.127], [9.86, 5.652, 15.769], [7.13, 2.04, 14.631], [6.838, 8.45, 14.733], [7.212, 2.57, 17.458], [0.388, 8.449, 14.198], [2.441, 5.358, 16.905], [4.236, 2.466, 17.255], [8.577, 4.343, 15.905], [0.458, 0.992, 16.286], [7.354, 4.399, 17.378], [6.208, 8.609, 16.551], [8.757, 7.282, 15.988], [8.549, 2.434, 16.112], [2.24, 1.282, 15.732], [3.205, 0.273, 14.381], [7.524, 7.54, 17.436], [9.718, 8.858, 15.491], [2.396, 0.424, 12.838], [9.037, 9.387, 20.69], [3.677, 6.526, 10.667], [5.4, 5.874, 15.466]]}, "structure_after_r2SCAN": {"cell_angstrom": [10.5, 10.5, 30.0], "elements": "Si O O O O O O O O O Si O Si O O Si Si Si O O O O Si O O O O O Si O O Si O O O Si Si O O O O O O O O Si O Si O O Si Si Si O Si Si Si Si O O Si O O Si O O O Si O O Si O O O Hf Hf Hf O O Hf Hf O O O O Hf O O O Hf O O Hf O O O Hf O O Hf Hf Hf O Hf O O O O Hf O Hf O O O Hf Hf O O O O Hf O Hf O Hf O O O O Hf O O O O O O O Hf O O O O Hf Hf Ga O O O Ga O O O O Ga O Ga O O Ga O O Ga Ga O O Ga O Ga Ga Ga O O O Ga", "tags": "101111111000101100001001001001001111110001001000101111111000110011000111211211111111222211121212121221211221222221112122212122121222112111211222111111111111111111111111111111", "positions_angstrom": [[6.686, 4.278, 11.579], [1.604, 3.578, 8.785], [9.17, 1.618, 9.596], [10.023, 3.729, 10.651], [7.7, 5.44, 12.084], [8.112, 9.88, 10.211], [6.964, -0.172, 12.857], [5.634, 4.806, 10.513], [5.587, 9.636, 10.781], [5.848, 6.997, 9.147], [1.526, 3.075, 7.251], [8.261, 9.441, 5.52], [9.008, 2.498, 10.922], [1.726, 1.472, 7.186], [9.79, 7.128, 12.145], [0.512, 7.248, 13.23], [8.939, 3.014, 6.166], [4.393, 4.19, 7.193], [9.164, 0.213, 7.643], [5.529, 4.785, 6.135], [3.673, 0.93, 10.508], [5.599, 0.946, 6.349], [9.341, 0.075, 6.026], [1.9, 7.236, 12.397], [7.541, 5.536, 7.705], [2.897, 3.779, 6.588], [4.438, 2.358, 14.591], [0.413, 10.182, 5.764], [8.28, 0.438, 8.964], [0.428, 5.953, 14.178], [4.138, 5.215, 8.426], [7.196, 8.347, 6.152], [1.607, 5.115, 10.879], [7.38, 8.026, 11.855], [1.205, 10.386, 10.506], [2.221, 0.947, 11.272], [1.674, 9.102, 9.586], [5.823, 4.461, 15.281], [1.435, 9.415, 8.004], [3.192, 10.084, 6.116], [8.231, 4.339, 5.463], [9.238, 1.632, 12.244], [5.116, 2.912, 7.889], [6.744, 0.899, 8.679], [8.424, 6.718, 9.871], [7.1, 5.345, 6.145], [7.702, 2.66, 7.19], [7.386, 6.855, 8.648], [6.163, 7.458, 14.134], [7.171, 6.848, 5.465], [1.107, 3.707, 10.328], [4.8, 5.902, 9.702], [3.453, 2.896, 15.881], [7.499, 3.078, 10.915], [4.327, 10.069, 9.925], [8.368, 6.802, 11.497], [7.049, 9.523, 11.396], [1.708, 10.411, 6.747], [7.702, 8.119, 7.682], [9.097, 1.572, 5.375], [5.897, 3.182, 14.305], [2.671, 4.259, 15.691], [4.488, 10.1, 8.345], [6.295, 1.896, 7.487], [1.194, 7.578, 9.898], [0.257, 10.116, 16.774], [5.653, 8.899, 6.17], [4.717, 10.113, 6.736], [10.487, 3.394, 6.677], [1.699, 2.461, 11.168], [2.099, 6.636, 10.912], [3.209, 8.936, 10.065], [5.008, 6.414, 24.465], [1.323, 8.171, 18.885], [5.314, 6.479, 19.067], [6.447, 9.917, 22.938], [10.712, 2.75, 19.094], [4.005, 6.558, 20.57], [9.262, 6.445, 20.632], [8.104, 1.163, 20.342], [2.722, 8.194, 20.355], [6.252, 4.669, 18.95], [6.723, 2.838, 20.706], [9.206, 3.068, 20.396], [2.566, 6.416, 24.414], [1.196, 2.916, 22.933], [10.258, 9.915, 24.464], [5.332, 1.166, 22.647], [1.449, 6.468, 20.762], [5.583, 2.617, 18.714], [6.738, 9.884, 20.86], [10.581, 8.166, 22.65], [5.444, 9.886, 19.286], [5.333, 8.164, 22.651], [4.224, 9.816, 15.114], [10.582, 4.666, 22.649], [10.655, 9.915, 19.01], [2.566, 2.916, 24.406], [6.689, 8.15, 18.929], [9.112, 4.664, 24.042], [6.449, 2.915, 22.943], [7.924, 4.697, 20.331], [10.258, 6.415, 24.464], [8.143, 8.133, 20.419], [3.991, 9.797, 20.663], [5.332, 4.664, 22.65], [2.608, 1.163, 22.451], [9.468, 1.088, 18.856], [1.197, 6.416, 22.938], [2.566, 9.919, 24.411], [3.86, 4.663, 24.039], [7.817, 2.918, 24.42], [7.86, 4.661, 22.458], [3.547, 5.492, 18.396], [2.743, 4.722, 20.258], [10.622, 6.445, 19.04], [7.86, 1.171, 22.458], [1.539, 2.836, 20.795], [7.859, 8.165, 22.457], [5.007, 9.914, 24.462], [3.86, 1.164, 24.036], [6.546, 6.396, 17.018], [6.446, 6.414, 22.94], [6.67, 6.42, 20.765], [3.861, 8.164, 24.04], [7.817, 9.919, 24.411], [6.76, 0.907, 18.848], [2.61, 4.667, 22.452], [1.457, 9.951, 20.741], [9.111, 8.165, 24.041], [10.26, 2.914, 24.462], [10.581, 1.165, 22.646], [1.502, 1.126, 18.805], [4.282, 0.952, 18.833], [5.007, 2.913, 24.465], [3.97, 3.105, 20.069], [10.463, 2.842, 17.086], [2.881, 1.198, 20.299], [7.817, 6.416, 24.413], [9.227, 8.192, 18.539], [1.088, 4.618, 19.069], [2.609, 8.165, 22.456], [1.197, 9.916, 22.937], [9.112, 1.165, 24.041], [8.414, 1.004, 13.702], [8.867, 5.23, 18.529], [9.716, 1.688, 14.967], [5.813, 3.664, 12.79], [4.485, 8.628, 16.438], [4.224, 8.39, 18.341], [3.947, 6.89, 15.975], [8.417, 9.918, 14.791], [0.862, 6.224, 17.011], [10.046, 5.932, 15.715], [7.208, 2.26, 14.596], [6.8, 9.092, 14.447], [7.372, 2.983, 17.361], [0.492, 8.624, 14.085], [2.652, 5.726, 16.765], [4.396, 2.89, 17.15], [8.709, 4.68, 15.778], [0.584, 1.357, 16.179], [7.525, 4.82, 17.257], [6.372, 9.053, 16.407], [9.017, 7.536, 15.98], [8.709, 2.811, 16.028], [2.385, 1.598, 15.682], [3.347, 0.613, 14.313], [7.688, 7.962, 17.237], [9.931, 9.09, 15.443], [2.423, 0.553, 12.825], [9.273, 9.82, 20.56], [3.687, 6.544, 10.636], [5.596, 6.249, 15.29]]}, "run_times": ["melt and quench of 2 cells with the learned potential PET-MAD, 64 runs (174 atoms): 2,351 to 6,699 s each on 4 vCPUs (AMD EPYC, Intel Xeon).", "r²SCAN relaxation, 128 runs (174 atoms): 99 to 1,350 s each on 16 vCPUs (AMD EPYC, Intel Xeon).", "HSE06 single point, 4 runs (174 atoms): 418 to 975 s each on 16 vCPUs (AMD EPYC, Intel Xeon)."]}